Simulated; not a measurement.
{"material": "amorphous SiO₂/largely crystalline HfO₂ with an oxide layer of Te", "family": "dipole layers between amorphous silica and largely crystalline hafnia", "design": {"dopant": "Te", "codopant": null, "share": 50}, "added_cations_1e14_per_cm2": {"Te": 7.26}, "method": "Learned potentials made this structure. NEP89 quenched the two films, and PET-MAD relaxed them, and then, with every mass set to 25 u, melted the middle of the stack at 5000 K, held it at 3200 K for 4.5 ps, cooled it to 1400 K in 9 ps and then to 100 K, and relaxed it. r²SCAN at 500 eV (PAW, Γ point, dipole correction) then relaxed it for up to 12 steps, towards 0.12 eV/Å. Atoms tagged 0 stayed where the potentials put them, and those tagged 2 moved as one body. The undoped stacks' and crystalline oxides' values were calculated beforehand in the DFT code, with the same PAW files. A threshold shift is the vacuum step of a blank, which is the same stack with a layer of HfO₂, less this stack's.", "check_against_measurements": "This method missed its check: for six elements, differences between mean shifts were 0.32 V off, where 0.25 was allowed and predicting no change gives 0.44. That supports a large change's direction, and not its size. The other quantities are unchecked. No measured shift was compared for Te.", "limits": "There is no silicon channel, gate metal or fixed charge, and the layer was put at the interface by hand. The potentials have no explicit long-range electrostatics. PET-MAD's energies favour large dipoles more than r²SCAN's do, so it probably exaggerates differences between layers. The slab's free faces can set its gap. The melt's height is fixed by an assumed volume for each oxide, which the added thickness mostly repeats.", "note": "This is one small glass. Its step scatters from glass to glass by 0.6 to 1.2 V, depending on the layer, so only the mean of many is a prediction. A state's shares are as the DFT code divides it among the atoms, and another division would give other shares.", "zero_of_the_shifts": "The blank only adds HfO₂ to HfO₂, which should shift nothing, yet its vacuum step lies 0.26 ± 0.05 V from that of the stack with no layer, for an unknown cause. So the zero of these shifts is unsure by about that much, and those from the blank were mostly more negative than the measured ones.", "threshold_shift_of_all_cells_V": {"mean": -0.907, "standard_error": 0.072, "cells": 128, "mean_from_the_stack_with_no_layer": -0.642}, "r2SCAN": {"vacuum_step_hafnia_less_silica_eV": -0.124, "slab_gap_eV": 2.736, "highest_filled_state_shares": {"Si": 0.0, "O": 0.75, "Hf": 0.06, "Te": 0.2}, "lowest_empty_state_shares": {"Si": 0.01, "O": 0.42, "Hf": 0.04, "Te": 0.53}, "threshold_shift_V": -1.402, "largest_force_left_eV_per_angstrom": 0.227, "dopants": {"Te": {"effective_coordination_number": 3.24, "oxygen_bond_angstrom": 1.918, "share_of_its_oxygens_on_Si": 0.33, "share_of_its_oxygens_on_Hf": 0.59}}, "Si_O_Si_bridges": 43, "oxygens_on_one_Si": 10, "O_O_bonds": 0}, "structure_from_the_learned_potentials": {"cell_angstrom": [10.5, 10.5, 30.0], "elements": "Si Si O O Si O Si O Si Si O O O O O O Si O O Si O O Si O O O O O Si O O O O Si O O Si Si O O Si O Si Si O O Si Si O O O O O O Si O O O O O O O Si O O Si O Si Si O O Si O O O Hf Hf O Hf Hf O Hf Hf O O O O O O Hf O O O O O O O O O Hf Hf O O O Hf Hf O O O Hf O O O O Hf O Hf O O Hf Hf O Hf Hf Hf Hf O O O O O Hf O Hf O O O O O Hf O O O Hf Te O Te O Te Te Te O O O O O O O O Te O O O Te Te O O O", "tags": "101011110001111000100001101100000001100111100011101010011100011000010001112212221112122122111221222121121112122221211122121121211122221121211122111111111111111111111111", "positions_angstrom": [[10.223, 5.084, 10.919], [3.743, 7.962, 6.167], [7.338, 9.012, 12.173], [6.683, 7.696, 8.062], [8.681, 5.592, 13.459], [1.341, 7.916, 9.453], [7.14, 10.393, 11.359], [2.701, 5.609, 9.201], [7.82, 4.75, 7.22], [2.595, 2.684, 7.497], [5.491, 1.182, 6.334], [2.345, 0.388, 12.581], [3.474, 5.108, 12.781], [4.777, 10.414, 13.11], [6.23, 9.882, 10.138], [7.615, 5.301, 8.739], [2.109, 6.927, 8.477], [10.08, 1.79, 8.333], [6.49, 6.84, 10.512], [6.416, 6.373, 8.947], [4.412, 10.348, 8.296], [3.906, 3.559, 7.816], [4.159, 0.345, 6.759], [8.558, 0.562, 10.998], [5.102, 7.653, 12.454], [9.396, 4.462, 7.057], [3.811, 2.516, 12.54], [4.136, 0.843, 10.62], [6.806, 7.455, 6.45], [1.114, 6.364, 7.345], [6.284, 1.548, 8.83], [2.072, 2.208, 8.933], [2.573, 7.153, 5.315], [4.028, 4.717, 8.937], [5.128, 5.672, 8.284], [0.067, 3.704, 10.112], [10.221, 7.882, 9.523], [6.64, 1.864, 7.265], [7.368, 5.939, 6.195], [1.074, 5.567, 11.708], [1.172, 0.366, 13.699], [9.072, 4.781, 12.044], [10.036, 10.488, 11.273], [9.496, 8.738, 6.522], [3.752, 9.564, 5.867], [1.523, 3.654, 6.823], [3.82, 0.939, 12.204], [0.557, 2.249, 9.522], [4.403, 4.115, 10.406], [0.493, 5.216, 5.127], [7.573, 6.664, 12.984], [6.892, 3.44, 6.987], [4.428, 2.521, 18.5], [9.544, 8.254, 8.084], [1.056, 6.641, 5.753], [9.804, 6.378, 10.012], [9.962, 8.994, 10.663], [0.532, 1.074, 10.626], [3.296, 7.754, 7.732], [2.926, 1.389, 6.606], [8.011, 1.134, 6.867], [0.979, 1.891, 14.373], [4.346, 3.976, 12.042], [10.473, 7.84, 5.57], [5.292, 7.533, 5.835], [9.605, 1.288, 6.839], [10.063, 10.273, 6.457], [5.237, 0.475, 9.493], [0.107, 3.94, 6.119], [7.954, 8.522, 5.98], [10.096, 2.412, 5.731], [6.668, 7.525, 11.978], [0.377, 0.512, 19.241], [8.24, 1.856, 20.113], [1.907, 3.953, 23.056], [8.626, 0.452, 24.438], [6.686, 2.133, 18.977], [4.625, 7.458, 22.862], [3.38, 0.454, 24.447], [6.04, 2.204, 23.337], [5.741, 8.464, 15.072], [3.999, 0.909, 17.405], [1.62, 2.081, 19.554], [9.877, 3.956, 22.851], [8.979, 4.972, 18.624], [9.876, 0.455, 22.855], [4.676, 2.207, 24.814], [5.73, 9.204, 21.136], [4.625, 0.458, 22.859], [0.793, 5.704, 23.337], [1.105, 3.913, 18.874], [8.31, 7.63, 19.109], [0.531, 6.644, 19.911], [9.874, 7.455, 22.852], [1.906, 7.456, 23.057], [5.928, 4.011, 12.529], [9.924, 2.207, 24.812], [7.484, 9.205, 24.861], [7.483, 5.7, 24.866], [6.943, 9.17, 19.433], [6.04, 9.204, 23.339], [3.461, 7.82, 18.829], [5.8, 5.752, 21.255], [2.233, 2.204, 24.873], [9.474, 7.704, 20.79], [9.641, 0.65, 20.767], [5.804, 7.31, 19.221], [2.234, 9.205, 24.872], [8.393, 9.498, 20.784], [3.378, 7.454, 24.449], [7.155, 0.454, 23.046], [4.626, 3.962, 22.862], [1.905, 0.454, 23.059], [0.537, 2.112, 21.226], [0.793, 2.204, 23.341], [5.72, 2.04, 21.102], [7.318, 5.806, 19.622], [5.532, 0.268, 19.077], [9.925, 9.2, 24.812], [8.629, 7.45, 24.438], [4.34, 7.237, 20.715], [7.482, 2.202, 24.86], [4.356, 0.442, 20.786], [4.854, 7.575, 17.213], [0.792, 9.203, 23.34], [2.075, 8.268, 15.932], [7.156, 3.954, 23.047], [3.394, 5.492, 20.484], [8.463, 6.038, 21.146], [2.931, 0.266, 19.158], [7.152, 7.452, 23.054], [3.378, 3.954, 24.448], [9.924, 5.701, 24.809], [8.628, 3.951, 24.436], [3.159, 9.052, 20.996], [6.417, 1.239, 11.966], [4.675, 5.705, 24.823], [7.875, 0.343, 18.037], [2.232, 5.705, 24.868], [4.575, 3.9, 20.692], [3.631, 2.042, 15.556], [6.224, 5.846, 16.936], [4.677, 9.207, 24.818], [6.038, 5.702, 23.345], [7.316, 2.706, 12.892], [1.844, 1.613, 17.318], [7.244, 10.25, 16.335], [10.319, 0.002, 12.87], [1.937, 2.739, 15.819], [6.373, 4.225, 15.911], [4.358, 8.691, 13.873], [3.19, 2.262, 20.839], [7.934, 4.594, 14.544], [6.826, 2.147, 14.547], [10.081, 6.074, 14.059], [1.456, 9.87, 14.882], [5.723, 0.792, 16.395], [6.556, 8.795, 17.352], [3.442, 6.761, 16.131], [1.889, 9.003, 19.42], [1.928, 7.279, 13.918], [7.235, 3.163, 17.162], [0.441, 9.185, 21.22], [0.238, 5.528, 18.368], [1.574, 5.516, 13.552], [0.951, 8.15, 17.437], [3.639, 9.364, 16.722], [6.252, 4.059, 19.492]]}, "structure_after_r2SCAN": {"cell_angstrom": [10.5, 10.5, 30.0], "elements": "Si Si O O Si O Si O Si Si O O O O O O Si O O Si O O Si O O O O O Si O O O O Si O O Si Si O O Si O Si Si O O Si Si O O O O O O Si O O O O O O O Si O O Si O Si Si O O Si O O O Hf Hf O Hf Hf O Hf Hf O O O O O O Hf O O O O O O O O O Hf Hf O O O Hf Hf O O O Hf O O O O Hf O Hf O O Hf Hf O Hf Hf Hf Hf O O O O O Hf O Hf O O O O O Hf O O O Hf Te O Te O Te Te Te O O O O O O O O Te O O O Te Te O O O", "tags": "101011110001111000100001101100000001100111100011101010011100011000010001112212221112122122111221222121121112122221211122121121211122221121211122111111111111111111111111", "positions_angstrom": [[10.262, 5.057, 10.884], [3.743, 7.962, 6.167], [7.361, 8.959, 12.117], [6.683, 7.696, 8.062], [8.745, 5.547, 13.423], [1.346, 7.925, 9.444], [7.158, 10.347, 11.329], [2.701, 5.608, 9.192], [7.82, 4.75, 7.22], [2.595, 2.684, 7.497], [5.491, 1.182, 6.334], [2.416, 0.26, 12.6], [3.485, 5.017, 12.746], [4.874, 10.324, 12.968], [6.287, 9.856, 10.069], [7.615, 5.301, 8.739], [2.109, 6.927, 8.477], [10.08, 1.79, 8.333], [6.511, 6.806, 10.505], [6.416, 6.373, 8.947], [4.412, 10.348, 8.296], [3.906, 3.559, 7.816], [4.159, 0.345, 6.759], [8.602, 0.537, 11.115], [5.129, 7.576, 12.447], [9.396, 4.462, 7.057], [3.831, 2.442, 12.51], [4.128, 0.786, 10.588], [6.806, 7.455, 6.45], [1.114, 6.364, 7.345], [6.284, 1.548, 8.83], [2.072, 2.208, 8.933], [2.573, 7.153, 5.315], [4.028, 4.717, 8.937], [5.128, 5.672, 8.284], [0.08, 3.666, 10.093], [10.227, 7.862, 9.514], [6.64, 1.864, 7.265], [7.368, 5.939, 6.195], [1.121, 5.523, 11.656], [1.276, 0.16, 13.754], [9.11, 4.755, 11.995], [10.082, 10.43, 11.32], [9.496, 8.738, 6.522], [3.752, 9.564, 5.867], [1.523, 3.654, 6.823], [3.855, 0.86, 12.18], [0.564, 2.211, 9.533], [4.401, 4.067, 10.376], [0.493, 5.216, 5.127], [7.62, 6.61, 12.967], [6.892, 3.44, 6.987], [4.886, 2.199, 18.196], [9.544, 8.254, 8.084], [1.056, 6.641, 5.753], [9.84, 6.344, 9.967], [9.943, 8.968, 10.645], [0.547, 1.033, 10.637], [3.296, 7.754, 7.732], [2.926, 1.389, 6.606], [8.011, 1.134, 6.867], [1.094, 1.671, 14.448], [4.365, 3.905, 12.009], [10.473, 7.84, 5.57], [5.292, 7.533, 5.835], [9.605, 1.288, 6.839], [10.063, 10.273, 6.457], [5.259, 0.455, 9.49], [0.107, 3.94, 6.119], [7.954, 8.522, 5.98], [10.096, 2.412, 5.731], [6.694, 7.467, 11.98], [0.768, 0.091, 19.148], [8.548, 1.49, 19.875], [2.223, 3.598, 22.885], [8.943, 0.097, 24.267], [6.997, 1.785, 18.679], [4.942, 7.103, 22.691], [3.696, 0.1, 24.276], [6.357, 1.849, 23.166], [6.158, 8.561, 14.751], [4.307, 0.551, 17.247], [1.94, 1.881, 19.458], [10.194, 3.602, 22.68], [9.35, 4.881, 18.128], [10.193, 0.1, 22.684], [4.992, 1.853, 24.643], [6.037, 8.916, 20.978], [4.942, 0.103, 22.688], [1.11, 5.35, 23.166], [1.316, 3.651, 18.918], [8.635, 7.359, 18.909], [0.807, 6.376, 19.582], [10.191, 7.101, 22.681], [2.222, 7.101, 22.886], [5.948, 3.966, 12.466], [10.24, 1.852, 24.64], [7.8, 8.85, 24.69], [7.8, 5.345, 24.695], [7.263, 8.849, 19.277], [6.357, 8.85, 23.168], [3.742, 7.251, 18.692], [6.118, 5.397, 21.074], [2.55, 1.85, 24.702], [9.771, 7.272, 20.574], [9.887, 0.332, 20.62], [6.164, 7.001, 19.131], [2.551, 8.85, 24.701], [8.749, 9.133, 20.646], [3.695, 7.1, 24.278], [7.472, 0.099, 22.875], [4.942, 3.607, 22.691], [2.222, 0.1, 22.888], [0.823, 1.74, 21.076], [1.11, 1.849, 23.17], [6.049, 1.71, 20.94], [7.675, 5.465, 19.254], [5.827, -0.071, 18.91], [10.242, 8.846, 24.641], [8.946, 7.096, 24.267], [4.634, 6.854, 20.536], [7.799, 1.847, 24.689], [4.715, 0.152, 20.63], [5.024, 7.209, 17.208], [1.109, 8.849, 23.169], [2.254, 7.92, 15.793], [7.472, 3.6, 22.876], [3.704, 5.111, 20.377], [8.799, 5.61, 20.82], [3.243, 0.054, 19.059], [7.469, 7.097, 22.883], [3.695, 3.599, 24.277], [10.241, 5.347, 24.638], [8.945, 3.597, 24.265], [3.428, 8.782, 20.784], [6.405, 1.231, 11.816], [4.992, 5.35, 24.652], [8.161, -0.112, 17.864], [2.549, 5.35, 24.697], [4.991, 3.608, 20.561], [3.84, 1.484, 15.326], [6.508, 5.49, 16.946], [4.994, 8.852, 24.647], [6.355, 5.347, 23.174], [7.356, 2.664, 12.702], [2.166, 1.459, 17.245], [7.503, 9.803, 16.152], [10.426, -0.161, 12.896], [2.326, 2.475, 15.685], [6.6, 3.929, 15.839], [4.556, 8.676, 13.887], [3.546, 2.033, 20.632], [8.032, 4.506, 14.48], [6.969, 2.043, 14.354], [10.156, 6.057, 13.96], [1.59, 9.633, 14.907], [6.081, 0.478, 16.281], [6.738, 8.42, 17.189], [3.77, 6.526, 15.851], [2.054, 8.92, 19.409], [2.048, 7.162, 13.811], [7.614, 2.856, 16.945], [0.836, 8.811, 20.978], [0.674, 5.276, 18.021], [1.609, 5.413, 13.496], [0.902, 7.263, 16.906], [3.876, 9.028, 16.679], [6.664, 3.697, 19.315]]}, "run_times": ["melt and quench of 2 cells with the learned potential PET-MAD, 64 runs (168 atoms): 2,813 to 6,024 s each on 4 vCPUs (AMD EPYC, Intel Xeon).", "r²SCAN relaxation, 128 runs (168 atoms): 122 to 810 s each on 16 vCPUs (AMD EPYC, Intel Xeon).", "HSE06 single point, 4 runs (168 atoms): 427 to 714 s each on 16 vCPUs (AMD EPYC, Intel Xeon)."]}